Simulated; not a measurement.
{"formula": "HfCoIrGa", "space_group": "F-43m", "property": "Bader charges", "method": {"name": "r²SCAN, with Bader's analysis of the density", "program": "our DFT code", "known_error": "In our tests on over 100 crystals, our DFT code's and VASP's mean charges of an element differed by 0.01 e in the median, and by about 0.3 e at most, in perchlorates, where our DFT code's match a calculation with all the electrons."}, "notes": ["A Bader charge is not an oxidation state: in a salt it's usually smaller, and in an alloy it also counts how the atoms share the space.", "Our own script averages the atoms' charges, and gives any maximum of the density on a bond between two like atoms of a non-metal or metalloid to those atoms.", "Electrons between the atoms, as in an electride, count as an atom's unless the density has a maximum there.", "The values leave out spin–orbit coupling.", "The remaining notes are on the crystal's structure and ground state.", "r²SCAN can give a metal moments that are too large, or that the real one lacks, and can choose the wrong order."], "values": {"mean_charges_e": {"Hf": 1.67, "Co": -0.23, "Ir": -1.77, "Ga": 0.33}, "mean_basin_volumes_Å3": {"Hf": 12.0, "Co": 13.1, "Ir": 21.6, "Ga": 12.6}}, "structure": {"cell": {"a": 6.192}, "sites": [["Hf", "4a", 0, 0, 0], ["Co", "4c", 0.25, 0.25, 0.25], ["Ir", "4d", 0.75, 0.75, 0.75], ["Ga", "4b", 0.5, 0.5, 0.5]], "relaxed_in": "r²SCAN", "starting_structure": "a calculated one from the Alexandria database"}, "ground_state": {"method": "r²SCAN", "program": "our DFT code", "energy_above_hull_meV_per_atom": 0, "magnetic_order": "antiferromagnetic"}, "run_times": {"this_property": ["Our DFT code, r²SCAN single point with Bader charges (8 atoms, 720 k-points, spin-polarised): 74 s on 4 vCPUs (AMD EPYC)."]}}